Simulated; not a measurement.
{"formula": "C12H16CuN4O4", "space_group": "P2_1/c", "property": "surface energy and band edges", "of": {"face": "(0 1 1)", "termination": "H, with 4 H (out of CH4) at 0.22 Å, C (out of CH4) at 0.74 Å and C2H at 1.12 Å beneath it as cut"}, "method": {"name": "r²SCAN+rVV10 on a slab, with HSE06 for the band edges that are marked so", "program": "dft", "known_error": "Magnets with a gap are untested, and on ten faces of other crystals ionisation energies were on average 0.8 eV too low in r²SCAN and 0.4 eV off in HSE06, and up to 1.7 and 1.1 too low."}, "notes": ["The slab was started in the crystal's magnetic order, and no other was tried at the face.", "The band edges are the crystal's own, and leave out the face's states in the gap.", "Layers, chains or molecules can stay where the learned potential left them, with forces under the limit, so the outer atoms' moves are unsure.", "The moments are sizes, for each element's outermost atoms, however deep those lie. Each is within a sphere whose radius is about 0.4 of its atom's shortest bond, so a change in that bond at the face changes the value by that alone.", "The cut isn't flat, but goes round some atoms.", "The cut breaks no bond between nearest neighbours.", "The slab's atoms weren't shaken in DFT, so any distortion that orders the orbitals at the face may have been missed. In our tests with a U on six faces whose ions have a choice of orbitals, shaking lowered two surface energies, by 12 and 23%.", "The slab is bare and stoichiometric. A learned potential (PET-OMat) chose its cut and starting positions, from which r²SCAN+rVV10 relaxed it, with its middle held. A reconstruction may have been missed.", "The remaining notes are on the crystal's structure and ground state.", "r²SCAN binds monovalent Cu in oxides too weakly against divalent Cu and the metal, by about 0.1 eV for each Cu atom in our test against measurement. So it makes Cu₂O unstable against CuO and Cu, though the real one is stable.", "Without a U, the gap in r²SCAN+rVV10 of a compound with moments on an open d shell can be several times too narrow.", "r²SCAN+rVV10 can choose the wrong magnetic order, or give one to a crystal that really has none."], "caution": "Some of these results are doubtful; see the notes after them.", "structure": {"cell": {"a": 5.589, "b": 8.545, "c": 14.702, "beta": 104.73}, "sites": [["N", "4e", 0.1214, 0.0274, 0.1382], ["N", "4e", 0.3163, 0.5167, 0.7856], ["H", "4e", 0.0385, 0.7465, 0.3398], ["H", "4e", 0.1563, 0.0846, 0.5448], ["H", "4e", 0.2128, 0.1924, 0.3474], ["H", "4e", 0.1859, 0.0059, 0.6588], ["H", "4e", 0.2899, 0.6031, 0.0734], ["H", "4e", 0.3368, 0.6805, 0.6779], ["H", "4e", 0.3808, 0.5956, 0.9238], ["H", "4e", 0.4973, 0.7147, 0.8475], ["Cu", "2a", 0, 0, 0], ["C", "4e", 0.0765, 0.1501, 0.1919], ["C", "4e", 0.1984, 0.1249, 0.284], ["C", "4e", 0.2666, 0.5711, 0.6969], ["C", "4e", 0.2737, 0.0143, 0.6006], ["C", "4e", 0.4764, 0.5936, 0.8676], ["C", "4e", 0.4914, 0.5902, 0.5078], ["O", "4e", 0.2778, 0.6456, 0.5035], ["O", "4e", 0.3159, 0.1689, 0.9772]], "relaxed_in": "r²SCAN+rVV10", "starting_structure": "a measured one from the Crystallography Open Database", "slab": {"atoms": 222, "thickness_A": 22.0, "surface_cell": {"a": 5.59, "b": 16.69, "gamma": 96.4}}}, "values": {"surface_energy_J_per_m2": 0.15, "ionisation_energy_eV": 4.08, "electron_affinity_eV": 2.65, "ionisation_energy_hse06_eV": 5.45, "electron_affinity_hse06_eV": 1.46, "gap_at_face_eV": 1.32, "filled_surface_states_above_valence_top_eV": 0.1, "tensile_surface_stress_averaged_over_directions_N_per_m": 0.2, "outer_atoms_move_out_from_slab_middle_A": {"H": -0.16}, "moment_within_spheres_of_topmost_atoms_μB": {"Cu": 0.69}, "their_moment_within_spheres_in_the_crystal_μB": {"Cu": 0.69}}, "ground_state": {"method": "r²SCAN+rVV10", "program": "dft", "energy_above_hull_meV_per_atom": 186, "magnetic_order": "ferromagnetic", "kind_of_order_is_decided_in_this_method": false}, "notes_on_the_results": {"notes": ["Relaxing moves H atoms by up to 1.2 Å, so the values are of a face that has rearranged, and may no longer end as it was cut.", "The remaining notes are on the crystal's structure and ground state.", "Its volume ends 5% smaller than in the measured structure from which it began. The calculation leaves out thermal and zero-point expansion.", "The magnetic order is undecided, since the lowest states are too close to rank with confidence."]}, "run_times": {"this_property": ["The learned potential PET-OMat, first guess at the structure, which DFT may not use (74 atoms): 27 s on 4 vCPUs (AMD EPYC).", "The learned potential PET-OMat, screening and relaxations of candidate slabs, 6 runs: from 8 s (at most 96 atoms) to 12 min (at most 200 atoms, 5 faces) on 16 vCPUs (AMD EPYC), summing to 36 min.", "r²SCAN+rVV10 relaxation in a fixed cell, 7 runs (spin-polarised, cell with vacuum): from 3.7 min (222 atoms, 15 k-points, 2 steps) to 11 min (148 atoms, 4 k-points, 13 steps) on 16 vCPUs, summing to 51 min.", "r²SCAN+rVV10 single point, 13 runs (spin-polarised): from 38 s (148 atoms, 3 k-points, cell with vacuum) to 18 min (222 atoms, 28 k-points, cell with vacuum) on 16 vCPUs, summing to 37 min.", "r²SCAN+rVV10 single point with band energies, 4 runs (spin-polarised): from 33 s (74 atoms, 18 k-points, bands at 1 k-point) to 28 min (222 atoms, 28 k-points, bands at 14 k-points, cell with vacuum) on 16 vCPUs (Intel Xeon), summing to 54 min.", "HSE06 single point with band energies (74 atoms, 18 k-points, bands at 1 k-point, spin-polarised): 53 s on 32 vCPUs (AMD EPYC).", "HSE06 single point, 3 runs (148 atoms, spin-polarised, cell with vacuum): from 7.4 min (3 k-points) to 29 min (6 k-points) on 16 vCPUs (Intel Xeon), summing to 58 min.", "Together these used 63 vCPU-hours.", "These runs were for 3 cuts of its faces together."]}}